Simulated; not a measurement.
{"formula": "CaY5", "space_group": "Amm2", "property": "magnetic ground state among collinear orders", "method": {"name": "r²SCAN", "program": "dft", "known_error": "On metals with no moment on V to Ni or in an f shell in our tests, it told rightly whether a magnet has a net moment or is an antiferromagnet in 4 of 7, gave moments to 7 of 18 that have no magnetic order, and made weak magnets' moments several times too large. Its competing phases and elements may have used any of our builds. Put on one zero, their energies agreed within 0.13 meV per atom in nine of ten, but about one magnetic run in fifty ended in another state."}, "notes": ["The moments are spins alone, and a site's is that within a sphere whose radius is about 0.4 of its atom's shortest bond.", "A label such as Y1 counts that element's sites, in the structure's order.", "r²SCAN can give a metal moments that are too large, or that the real one lacks, and can choose the wrong order."], "caution": "Some of these results are doubtful; see the notes after them.", "values": {"magnetic_order": "antiferromagnetic", "kind_of_order_is_decided_in_this_method": false, "net_moment_μB_per_formula_unit": 0.0, "site_moments_μB": {"Ca": [0.17, -0.17], "Y1": [0.35, -0.35], "Y2": [0.4, -0.4], "Y3": [0.32, -0.32], "Y4": [0.37, -0.37], "Y5": [0.31, -0.31]}, "list_of_orders": [{"order": "the ground state's order (spins opposed in none of the Y1–Y2 pairs at 3.57 Å, half of the Y2–Y5 pairs at 3.63 Å, half of the Y1–Y5 pairs at 3.65 Å, half of the Y1–Y4 pairs at 3.67 Å and none of the Y3–Y4 pairs at 3.72 Å)", "energy_meV_per_magnetic_atom": -1.0}, {"order": "parallel spins", "energy_meV_per_magnetic_atom": 0}, {"order": "spins opposed in half of the Y1–Y5 pairs at 3.65 Å and half of the Y1–Y4 pairs at 3.67 Å (0.4 μB on only 3/5 of the Y)", "energy_meV_per_magnetic_atom": 9.6}, {"order": "spins opposed in all of the Y1–Y2 pairs at 3.57 Å, half of the Y1–Y4 pairs at 3.67 Å and none of the Y3–Y4 pairs at 3.72 Å (0.3 μB on only 4/5 of the Y)", "energy_meV_per_magnetic_atom": 10.2}]}, "structure": {"cell": {"a": 5.916, "b": 3.658, "c": 19.131}, "sites": [["Ca", "2a", 0, 0, 0], ["Y", "2a", 0, 0, 0.3308], ["Y", "2a", 0, 0, 0.6684], ["Y", "2b", 0.5, 0, 0.112], ["Y", "2b", 0.5, 0, 0.4411], ["Y", "2b", 0.5, 0, 0.7769]], "relaxed_in": "r²SCAN", "starting_structure": "a calculated one from the Alexandria database"}, "ground_state": {"method": "r²SCAN", "program": "dft", "energy_above_hull_meV_per_atom": 44}, "notes_on_the_results": {"notes": ["By their coarse meshes of k-points, the list's energies can be several meV off.", "The magnetic order is undecided, since the lowest states are too close to rank with confidence. One of them has a net moment of 4.1 μB per formula unit, and the values are for another. Spins are opposed in half of the Y2–Y5 pairs at 3.61 Å and in half of the Y1–Y5 pairs at 3.63 Å. The spins form (100) layers 3.0 Å apart, two up and two down.", "This is the lowest state found from 41 collinear starts. The list's distances and energies, per Y, are from rougher runs with fewer k-points, on the structure relaxed from parallel spins. With the two compared states relaxed and with the full k-points, this state lies 3.0 meV per Y below parallel spins. The list leaves out further states, from +10.7 up.", "In its magnetic order, a distortion shifts atoms by up to 0.02 Å, which is averaged out in the structure that is given."]}}